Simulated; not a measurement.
{"formula": "Na2CeCuCl8", "space_group": "P-1", "property": "electric field gradients and quadrupole couplings", "method": {"name": "r²SCAN+U+rVV10 (U = 3 eV on Cu)", "program": "dft", "known_error": "In our tests on 74 crystals, none a known magnet or with a U, 83 quadrupole couplings lay typically 10% from the measured ones, but small ones can be far off, and in four salts with nearly degenerate d orbitals Fe's Mössbauer splittings were mostly 1.6 to 3 times too large."}, "notes": ["The gradients are for atoms at rest. Vzz is the tensor's principal value of largest size. A coupling is the size of eQVzz/h, for the isotope's tabulated quadrupole moment Q (Stone, IAEA, INDC(NDS)-0833, 2021). A site's number counts its element's sites in the structure's order.", "Spin–orbit coupling is left out, which can move the gradients at and beside Ce. In our tests it moved some heavy elements' by next to nothing, and Bi's in Bi₂Se₃ by over half.", "The gradients are those of the magnetic state, whose order, uneven filling of the orbitals or slight distortion can give a site a gradient or an asymmetry that the structure's symmetry forbids. Where it makes a site's atoms differ, the largest is given. An NQR line leaves out the hyperfine field of that order, which would split it.", "The remaining notes are on the crystal's structure and ground state.", "In our tests on five chlorides and bromides, the gap in r²SCAN with a U was up to 1.5 eV too narrow.", "r²SCAN+U+rVV10 can choose the wrong magnetic order, or give one to a crystal that really has none."], "caution": "Some of these results are doubtful; see the notes after them.", "structure": {"cell": {"a": 6.105, "b": 6.316, "c": 7.89, "alpha": 86.24, "beta": 85.93, "gamma": 85.53}, "sites": [["Na", "2i", 0.4838, 0.4805, 0.2725], ["Ce", "1a", 0, 0, 0], ["Cu", "1b", 0, 0, 0.5], ["Cl", "2i", 0.2128, 0.1355, 0.2588], ["Cl", "2i", 0.222, 0.6985, 0.5066], ["Cl", "2i", 0.2524, 0.6492, 0.0039], ["Cl", "2i", 0.2567, 0.1632, 0.7586]], "relaxed_in": "r²SCAN+U+rVV10 (U = 3 eV on Cu)", "starting_structure": "a calculated one from the Alexandria database"}, "values": {"sites": {"Na": {"Vzz_1e21_V_per_m2": 0.49, "asymmetry": 0.79, "isotope": "23Na", "quadrupole_coupling_size_MHz": 1.24, "highest_NQR_line_MHz": 0.681}, "Ce": {"Vzz_1e21_V_per_m2": null}, "Cu": {"Vzz_1e21_V_per_m2": -13.9, "asymmetry": 0.07, "Vzz_axis": "at 89° to its shortest bond (to Cl)", "isotope": "63Cu", "quadrupole_coupling_size_MHz": 73.9, "highest_NQR_line_MHz": 37.0}, "Cl1": {"Vzz_1e21_V_per_m2": -9.75, "asymmetry": 0.82, "isotope": "35Cl", "quadrupole_coupling_size_MHz": 19.3, "highest_NQR_line_MHz": 10.7}, "Cl2": {"Vzz_1e21_V_per_m2": 16.3, "asymmetry": 0.21, "isotope": "35Cl", "quadrupole_coupling_size_MHz": 32.2, "highest_NQR_line_MHz": 16.2}, "Cl3": {"Vzz_1e21_V_per_m2": 4.26, "asymmetry": 0.34, "isotope": "35Cl", "quadrupole_coupling_size_MHz": 8.42, "highest_NQR_line_MHz": 4.29}, "Cl4": {"Vzz_1e21_V_per_m2": -4.45, "asymmetry": 0.67, "isotope": "35Cl", "quadrupole_coupling_size_MHz": 8.78, "highest_NQR_line_MHz": 4.71}}}, "ground_state": {"method": "r²SCAN+U+rVV10", "program": "dft", "energy_above_hull_meV_per_atom": 54, "magnetic_order": "antiferromagnetic"}, "notes_on_the_results": {"notes": ["In 10²¹ V/m², Vzz comes out as +10.6 (asymmetry 0.03) at Ce. That isn't given as a value, since the f shell may be partly filled, and this calculation can't be relied on for which of its orbitals are filled.", "By Löwdin's projections, Cu's d orbitals hold 9.39 electrons, and dxy + dx²−y² − (dxz + dyz)/2 − dz² is −0.55, with z along the axis of Vzz. These counts move charge from anions to cations, so they compare only between sites with like neighbours, and to about 0.03 electron. A positive imbalance makes Vzz more positive, but uneven p orbitals, which aren't counted, often outweigh it.", "Where the asymmetry is near 1, Vzz's sign and axis say little.", "The remaining notes are on the crystal's structure and ground state.", "The electrons with a U may settle in several states, and this is the lowest that a search found in this cell."]}, "run_times": {"this_property": ["r²SCAN+U+rVV10 single point with electric field gradients (24 atoms, 72 k-points, spin-polarised): 60 s on 16 vCPUs (Intel Xeon).", "r²SCAN+U+rVV10 single point (24 atoms, 72 k-points, spin-polarised): 86 s on 16 vCPUs (Intel Xeon).", "Together these used 39 vCPU-minutes."]}}